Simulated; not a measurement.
{"formula": "LiFeMoO4Cl", "space_group": "P2_1/m", "property": "relaxed structure and formation energy", "method": {"name": "r²SCAN+U (U = 2.5 eV on Fe and 2.7 eV on Mo)", "program": "dft", "known_error": "On oxides and halides with a U in our tests, it missed measured formation enthalpies by 0.03 eV per atom and volumes by 1% on average. Its competing phases and elements may have used any of our builds. Put on one zero, their energies agreed within 0.13 meV per atom in nine of ten, but about one magnetic run in fifty ended in another state."}, "notes": ["A learned potential took the relaxation's first steps, and DFT finished it. No distortion of lower symmetry was looked for, except any that an order of spins or orbitals brings, so the crystal may be unstable against one.", "The hull is built from a list of measured and predicted phases of these elements, in the same method. Most of those were relaxed by a learned potential and then loosely by DFT, which in a few left the potential's cell as it was.", "The energies of the metals with a U, and of O₂, F₂ and Cl₂, each have a shift that is fitted to measured formation enthalpies.", "A label such as O1 counts that element's sites, in the structure's order.", "The formation energy is relative to bcc Li, Fe's fitted energy, Mo's fitted energy, O₂'s fitted energy and Cl₂'s fitted energy.", "Its gap is called direct or indirect in the zone of the magnetic cell, which is twice as large as the crystal's primitive cell and folds its bands.", "In our tests on oxides, the gap in r²SCAN with a U missed measured ones by 0.5 eV on average, and was about as often too wide as too narrow.", "r²SCAN+U can choose the wrong magnetic order, or give one to a crystal that really has none."], "caution": "Some of these results are doubtful; see the notes after them.", "values": {"formation_energy_eV_per_atom": -1.912, "energy_above_hull_meV_per_atom": 0, "band_gap_eV": 2.36, "gap_is_direct": true, "least_direct_gap_eV": 2.36, "density_g_per_cm3": 3.47, "volume_Å3_per_atom": 15.43, "magnetic_order": "antiferromagnetic", "kind_of_order_is_decided_in_this_method": true, "net_moment_μB_per_formula_unit": 0.0, "dimensions_of_bonding": 3, "is_polar": false, "nearest_neighbours_Å": {"Mo–O": 1.74, "Fe–O": 2.02, "Li–O": 2.08, "Fe–Cl": 2.5}, "neighbours": {"Li": "4 O (2 at 2.08 and 2 at 2.19 Å) and 2 Cl at 2.56 Å [LiO₄Cl₂ octahedron, angles 81 to 99°]", "Fe": "4 O (2 at 2.02, 1 at 2.05 and 1 at 2.28 Å) and 2 Cl at 2.50 and 2.57 Å [FeO₄Cl₂ octahedron, uneven bonds, angles 79 to 99°]", "Mo": "4 O (1 at 1.74 and 3 at 1.78 Å) [MoO₄ tetrahedron]", "O1": "1 Mo at 1.78 Å, 2 Li at 2.19 Å and 1 Fe at 2.28 Å", "O2": "1 Mo at 1.74 Å and 1 Fe at 2.05 Å (Mo–O–Fe 159°)", "O3": "1 Mo at 1.78 Å, 1 Fe at 2.02 Å and 1 Li at 2.08 Å", "Cl": "2 Fe at 2.50 and 2.57 Å and 2 Li at 2.56 Å"}, "shortest_distances_of_other_pairs_Å": {"Li–Fe": 2.92, "Li–Li": 3.44, "Li–Mo": 3.45, "Fe–Mo": 3.56}, "lowest_mixture_of_other_formulas": [{"formula": "Li3FeMo3O12", "space_group": "Pc", "share_of_atoms": 0.396, "formation_energy_eV_per_atom": -2.073, "structure_is_from": "the Materials Project"}, {"formula": "Li2FeCl4", "space_group": "Imma", "share_of_atoms": 0.219, "formation_energy_eV_per_atom": -1.702, "structure_is_from": "the Materials Project"}, {"formula": "Fe2O3", "space_group": "R-3c", "share_of_atoms": 0.156, "formation_energy_eV_per_atom": -1.703, "structure_is_from": "the Materials Project"}, {"formula": "MoO2", "space_group": "P4_2/mnm", "share_of_atoms": 0.141, "formation_energy_eV_per_atom": -2.052, "structure_is_from": "the Materials Project"}, {"formula": "Fe2Mo3O12", "space_group": "Pbcn", "share_of_atoms": 0.088, "formation_energy_eV_per_atom": -1.854, "structure_is_from": "the Materials Project"}], "energy_above_that_mixture_meV_per_atom": 0}, "measured": ["Measured at an unlisted temperature: a = 5.015 Å, b = 6.871 Å, c = 6.994 Å and β = 92.27° (Torardi et al., Journal of Physics and Chemistry of Solids 47, 741, 1986; COD 1541050). The relaxed volume is 2.5% larger. In the measured cell, the relaxed fractional coordinates put every atom within 0.06 Å of its measured place.", "Measured: volume 15.05 Å³/atom (diffraction)."], "structure": {"cell": {"a": 5.061, "b": 6.879, "c": 7.094, "beta": 91.85}, "sites": [["Li", "2a", 0, 0, 0], ["Fe", "2e", 0.3193, 0.25, 0.2505], ["Mo", "2e", 0.5002, 0.25, 0.7632], ["O", "2e", 0.2467, 0.25, 0.9316], ["O", "2e", 0.3526, 0.25, 0.5389], ["O", "4f", 0.2975, 0.5396, 0.2058], ["Cl", "2e", 0.8119, 0.25, 0.2261]], "relaxed_in": "r²SCAN+U (U = 2.5 eV on Fe and 2.7 eV on Mo)", "before_relaxation": {"source": "a measured one from the Crystallography Open Database", "space_group": "P2_1/m", "cell": {"a": 5.015, "b": 6.871, "c": 6.994, "beta": 92.27}, "sites": [["Li", "2a", 0, 0, 0], ["Fe", "2e", 0.3148, 0.25, 0.2494], ["Mo", "2e", 0.5005, 0.25, 0.7613], ["O", "2e", 0.2558, 0.25, 0.9373], ["O", "2e", 0.3412, 0.25, 0.5385], ["O", "4f", 0.2952, 0.5419, 0.21], ["Cl", "2e", 0.8107, 0.25, 0.2321]]}}, "notes_on_the_results": {"notes": ["Through its 4 O and 2 Cl, Li shares faces with 2 Fe, edges with 2 Li, and corners with 2 Fe and 4 Mo. Through its 4 O and 2 Cl, Fe shares faces with 2 Li, and corners with 2 Li, 2 Fe (Fe–Cl–Fe 172°) and 4 Mo. Through its 4 O, Mo shares corners with 4 Li and 4 Fe.", "No other structure of this formula was found to lie lower.", "The relaxed crystal is itself among the listed phases, one from the Materials Project, and the Materials Project or the COD lists a sample in its space group.", "Occupations of the d shells' natural orbitals, out of 1 for each spin, with U = 2.5 eV on Fe and 2.7 eV on Mo: Fe, majority 1.00, 0.99 × 3, 0.98 and minority 0.98, 0.13, 0.08, 0.04, 0.03; Mo, majority 0.41, 0.40, 0.39 × 3 and minority 0.40 × 2, 0.39, 0.38 × 2.", "The electrons with a U may settle in several states, and this is the lowest that a search found in this cell."]}, "run_times": {"relaxation_and_ground_state": ["r²SCAN+U single point, 11 runs: from 7 s (16 atoms, 40 k-points, light settings) to 24 s (16 atoms, 40 k-points, spin-polarised, light settings) on 4 vCPUs (AMD EPYC), summing to 2.9 min.", "r²SCAN+U single point, 13 runs (spin-polarised): from 8 s (32 atoms, 24 k-points, light settings) to 38 s (32 atoms, 90 k-points) on 16 vCPUs, summing to 3.1 min.", "r²SCAN+U search for the lowest filling of the orbitals, 2 runs (spin-polarised, light settings): 16 s (32 atoms, 8 k-points) and 2.2 min (16 atoms, 12 k-points) on 4 vCPUs (AMD EPYC).", "r²SCAN+U relaxation (16 atoms, 40 k-points, spin-polarised, 6 steps): 12 s on 16 vCPUs (AMD EPYC).", "r²SCAN+U single point with band energies, 2 runs (32 atoms, 90 k-points, spin-polarised): 20 s (bands at 11 k-points) and 37 s (bands at 53 k-points) on 16 vCPUs (AMD EPYC).", "Together these used 89 vCPU-minutes."]}}